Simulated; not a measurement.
{"defect": "a dangling bond on Si, backed by three O", "passivant": "OH", "place": "3.2 Å into the amorphous SiO₂ from interface 2, strained Si₀.₅Ge₀.₅(001) under SiO₂", "stack": "SiO₂ on strained Si₀.₅Ge₀.₅(001)", "series": ["one dangling bond's passivants (at H113, a dangling bond on Si, backed by three O) in a stack of SiO₂ on strained Si₀.₅Ge₀.₅(001), by the passivant", "OH on the dangling bonds in a stack of SiO₂ on strained Si₀.₅Ge₀.₅(001)", "OH, at the dangling bond that H113 leaves in a stack of SiO₂ on Si(001) (model 3), and in stacks of the same bonding, by the channel's share of Ge"], "model": "The clean cell has 208 atoms and is 10.9 × 10.9 Å in the plane. It repeats 18 Å of Si₀.₅Ge₀.₅ and 12 Å of amorphous SiO₂, with no vacuum. In the plane the Si₀.₅Ge₀.₅ has r²SCAN's lattice constant of Si (a = 5.444 Å). The alloy is ordered, but its atoms that bond to the film's anions are all Si, and so are those that bear H. Its band edges are those of a 16-atom cell, which in r²SCAN lay within 0.06 eV (about 10% of the gap) of the mean of six random 64-atom ones. The film is one small, fully bonded network of about 2.2 g/cm³, which stands in for the glass. The channel's atoms with one, two and three bonds to O number 2, 5 and 2 at interface 1, and 2, 5 and 0 at interface 2. The cell has the bonds of a model of SiO₂ on Si(001). That is one of 48 networks that were annealed by switching bonds under a model of springs, with six H atoms on chosen sorts of site. The learned potential PET-MAD relaxed the lowest, and r²SCAN chose among eight for a low energy, a clean gap, a small field in the channel and a usual density. The cell was aged until 47 anneals and pushes with PET-MAD proposed nothing that r²SCAN put 0.01 eV lower. r²SCAN then relaxed its atoms and its period. A real interface has many local structures, and this is only one. The disorder of so small a cell leaves a built-in field of about 0.5 V/nm in the film, in HSE06, which shifts its levels with depth.", "method": "Plane-wave PAW DFT in our DFT code, with waves that fade out about a cutoff of 510 eV and end at 561, the one k-point (¼, ¼, ¼) and 0.01 eV of Gaussian smearing. The meta-GGA r²SCAN and the screened hybrid HSE06 each relaxed all the atoms, at a fixed lattice. The learned potential PET-MAD, which knows no charge, relaxed 22 starts of the bare defect and 50 with the passivant, and proposed their forms. Rough neutral single points, and then the relaxed states' orbitals, suggested which charges could be stable with the Fermi level between about -1.6 and 2.5 eV on HSE06's scale below. No charge past ±4 was tried, nor past ±2 in a cell that differs from the clean one only by an O atom or an added H. r²SCAN relaxed the likeliest forms, and any that were built by rule, with the charge +1, 0 or −1 when bare and 0 with the passivant. In each charge that the passivated one held, it also relaxed any new form among the lowest two that another learned potential found from those forms and 32 or more distortions. For the passivated defect that search had two rounds, whose starts and forms are counted together, repeats included. The second had more and other distortions, and handed up to twice as many forms to r²SCAN. HSE06 relaxed the lowest of them, and further starts. Each charge's lowest state was then solved again with a free spin and a search for lower electronic states. A charge counts only if it stays at the defect, and its periodic images are removed by this study's own solution of Komsa and Pasquarello's model for layered dielectrics. The single points are only of the charges that HSE06 holds. So small a cell can't show a shallow level. A layer's band edges are calculated apart, in the same functional on a k-mesh, and lined up by the potential at its inner atoms. They are the bulk material's, and lack a thin layer's confinement, though a monolayer's are those of the lone sheet. A crystal's have r²SCAN's shift from spin–orbit coupling, which nothing else has, and a glass's lie in the tails of its bands. No energy has vibrations or temperature.", "known_errors": "Against 10 measured activation energies of H₂'s reaction with dangling bonds and of the H's loss, with zero-point terms, HSE06 was 0.35 eV off on average (16% of their size). That missed our marks, but beat predicting no change between like cases. The others' mean misses were: HISS 0.36 eV (17%), r²SCAN 0.39 eV (18%). At the Si and Ge of a channel, its barriers counted from H₂ in the gas were on average 0.33 eV too low (21%), and its energies to free an H atom 0.48 eV too high (18%). Some of the measured barriers count from H₂ dissolved in the oxide, which could move that first error by 0.1 eV (6%) either way. Those are all in Si, SiGe, SiC or SiO₂, and no other material's, passivant's or step's energy was checked. r²SCAN's anharmonic X–H stretches were on average 2.6% from 12 measured ones, some of them on free surfaces. That failed our check, as it did no better between like cases than predicting no change. Against 10 measured levels of dangling bonds at Si and SiC under SiO₂, HSE06 was 0.58 eV off on average (28% of the gap). That failed our check, as it did no better between like cases than predicting no change. On Si its +1/0 levels were on average 0.31 eV too low (28%), and its 0/−1 levels 0.13 eV too high (12%). On SiC those of a C adatom over a second-layer C, which may not be the measured centre, were 2.01 eV too high (62%). Against 46 measured levels of main-group defects in bulk crystals, placed in the middle of such stacks' channels, HSE06 gave a value for 43, and was 0.13 eV off on average (7% of the gap). That missed our marks, but beat predicting no change between like cases. Against 24 measured levels of transition metals placed likewise, HSE06 was 0.18 eV off on average (13% of the gap). That passed our check. Against 9 measured levels in insulators, which are less surely assigned, HSE06 gave a value for 7, and was 0.54 eV off on average (8% of the insulator's calculated gap), mostly too low. That missed our marks, but beat predicting no change between like cases. Against 36 measured valence offsets at insulators, HSE06 was 0.73 eV off on average (36% of their size), mostly too low. That missed our marks, but beat predicting no change between like cases. HSE06's isotropic hyperfine couplings were a median of 22% from 9 measured ones. That missed our marks, but beat predicting no change between like cases. This stack's HSE06 barrier for electrons from Si₀.₅Ge₀.₅ into amorphous SiO₂, as a mean over its interfaces, is 0.70 eV (23%) under one laboratory's measurement. A 4×4 k-mesh moved r²SCAN's formation energies of seven defects by up to 0.03 eV (about 1%) in a stack on Si that is 12 Å wide, and a Si vacancy's by 0.18 eV (about 5%) in one of 11 Å. The search for forms had one round unless the method says two, and it can miss a lower one, above all in a glass. After one round, a harder search put some charge over 0.1 eV lower in r²SCAN in 18 of 70 random defects, by 0.55 eV on average (19% of those formation energies) and up to 1.3. After two, a third round did so in 8 of 50 others, by 0.47 eV on average (23% of those formation energies) and up to 1.0. A state with fewer than two unpaired electrons had our DFT code's light search for lower electronic states, and its standard one lowered none of 180 such states. In 139 defects, VASP's r²SCAN levels on the same structures differed by 0.02 eV on average (0.8% of the first layer's HSE06 gap). In 73 cases drawn at random, a wider search from another seed found a passivated form over 0.1 eV lower in r²SCAN for 21, by up to 3.44 eV (74% of its binding energy). In 69 cases, VASP's r²SCAN binding energy on the same structures differed by 0.03 eV on average (0.5%).", "notes": ["The stack was built round an H atom at this site, so a larger passivant may have less room than one that was there as the insulator grew.", "In each charge the search preferred forms in which the passivant stays as a cap on that atom. One with other bonds can be lower.", "Bare: The defect may have further levels in its own layer's wider gap, since a charge whose orbital lies in the bands of Si₀.₅Ge₀.₅ can't be kept on it here.", "Bare: At a level outside the gap of Si₀.₅Ge₀.₅, one of the two charges would in time give its carrier to those bands. It stays at the defect here, since this thin cell's gap is wider or its own atoms hold it.", "With the passivant: No other charge was run, as no form had an orbital at the defect that could take one in that range. This cell can't show a shallow level.", "With the passivant: The defect may have further levels in its own layer's wider gap, since a charge whose orbital lies in the bands of Si₀.₅Ge₀.₅ can't be kept on it here."], "conventions": "Edges, levels and orbitals count from each functional's own valence edge of Si₀.₅Ge₀.₅, where that layer comes nearest to the bare defect. A built-in field makes that edge vary with depth, which moves any energy that changes the charge. A binding energy is what it takes to remove the passivant, and a reaction energy is negative where passivation gives energy off. An energy at an edge or at mid-gap has the Fermi level there in Si₀.₅Ge₀.₅, and each defect in its lowest held charge. Atoms keep their numbers in the clean stack, added ones follow those, and z runs across the layers. Each near atom is at its periodic image nearest the defect, so a bond may cross the cell's edge. An IAO charge is an atom's charge in our DFT code's intrinsic atomic orbitals.", "band_edges_eV": {"HSE06": {"Si₀.₅Ge₀.₅": {"valence": 0.0, "conduction": 0.74}, "amorphous SiO₂": {"valence": -4.48, "conduction": 2.99}}, "HISS": {"Si₀.₅Ge₀.₅": {"valence": 0.0, "conduction": 0.98}, "amorphous SiO₂": {"valence": -5.02, "conduction": 3.53}}, "TASK": {"Si₀.₅Ge₀.₅": {"valence": 0.0, "conduction": 0.72}, "amorphous SiO₂": {"valence": -4.24, "conduction": 4.25}}, "r²SCAN": {"Si₀.₅Ge₀.₅": {"valence": 0.0, "conduction": 0.42}, "amorphous SiO₂": {"valence": -3.85, "conduction": 2.51}}, "G₀W₀ from HSE06, in the bulk crystal, on HSE06's scale, with no like correction to the defect's levels": {"known_error": "G₀W₀'s edges aren't shown to be better than the hybrids'. It has no vertex terms or vibrations, its gap of Si is 1.41 eV, or 26% over the 1.12 measured at room temperature, and a start from r²SCAN made seven crystals' gaps 6 to 15% narrower.", "Si₀.₅Ge₀.₅": {"valence": -0.55, "conduction": 0.43}}}, "binding_energy_eV": {"against a free OH radical": {"with both in charge 0": {"HSE06": 5.87, "HISS": 5.99, "r²SCAN": 5.9}, "at the valence edge": {"HSE06": 5.87, "HISS": 5.99, "r²SCAN": 5.9}, "at mid-gap": {"HSE06": 5.87, "HISS": 5.99, "r²SCAN": 5.9}, "at the conduction edge": {"HSE06": 5.87, "HISS": 5.99, "r²SCAN": 5.9}}}, "reaction_energy_at_mid-gap_eV": {"exchanging atoms with O₂ molecules and H₂ molecules": {"HSE06": -5.48, "HISS": -5.76, "r²SCAN": -5.45}, "from H₂O, giving off 1/2 H₂": {"HSE06": -2.86, "HISS": -3.0, "r²SCAN": -2.97}}, "effect on the gap of Si₀.₅Ge₀.₅": {"bare, it is neutral across the gap; with the passivant, it is neutral across the gap": ["HSE06", "HISS", "r²SCAN"]}, "lowest_held_charges_as_the_Fermi_level_rises_through_that_gap": {"bare": {"HSE06": ["0"], "HISS": ["0"], "TASK": ["0"], "r²SCAN": ["0"]}, "passivated": {"HSE06": ["0"], "HISS": ["0"], "r²SCAN": ["0"]}}, "charge_transition_levels_eV": {"bare": {"+1/0": {"HSE06": -0.44, "HISS": -0.28, "TASK": -0.66, "r²SCAN": -0.76}, "0/−1": {"HSE06": 0.96, "HISS": 1.35, "TASK": 1.12, "r²SCAN": 0.74}}, "passivated": "No deep level was found."}, "agreement_of_the_functionals": {"spread_of_the_binding_energy_at_mid-gap": "0.12 eV, or 2% of HSE06's binding energy", "all_give_the_reaction_with_the_elements_one_sign": true, "all_give_one_effect_on_the_gap": true}, "bare_at_mid-gap_in_HSE06": [{"charge": "0", "net_spin_moment_mu_B": 1, "atoms": [{"atom": "Si112", "bonds_angstrom": {"O195": 1.63, "O199": 1.636, "O151": 1.637}, "bond_angles_degrees": [106.3, 109.7, 111.7], "iao_charge": 1.4, "iao_charge_in_the_clean_stack": 1.59}], "largest_move_of_a_host_atom_angstrom": {"within 5 Å": 1.03, "beyond": 0.07}, "hirshfeld_spins": {"Si112": 0.63}, "hyperfine_couplings_MHz": [{"atom": "Si112", "isotope": "Si-29", "isotropic": -1135.4, "principal_values": [-1249.5, -1078.5, -1078.2]}, {"atom": "O151", "isotope": "O-17", "isotropic": -72.7, "principal_values": [-92.8, -63.1, -62.2]}, {"atom": "O199", "isotope": "O-17", "isotropic": -67.7, "principal_values": [-91.0, -56.7, -55.4]}, {"atom": "O195", "isotope": "O-17", "isotropic": -53.9, "principal_values": [-80.0, -41.4, -40.3]}], "localised_orbitals": [{"eV": -1.24, "spin": "up", "filling": 1.0, "share_on_the_near_atoms": 0.64, "largest_shares": {"Si112": 0.37, "O195": 0.07, "O199": 0.06}}], "included_correction_for_periodic_images_eV": 0.0}], "passivated_in_HSE06": [{"charge": "0", "net_spin_moment_mu_B": 0, "atoms": [{"atom": "O209", "bonds_angstrom": {"H210": 0.959, "Si112": 1.612}, "bond_angles_degrees": [120.4], "iao_charge": -0.86}, {"atom": "H210", "bonds_angstrom": {"O209": 0.959}, "iao_charge": 0.41}, {"atom": "Si112", "bonds_angstrom": {"O195": 1.608, "O209": 1.612, "O199": 1.621, "O151": 1.637}, "bond_angles_degrees": [105.5, 108.4, 109.9, 110.6, 111.1, 111.3], "iao_charge": 1.85, "iao_charge_in_the_clean_stack": 1.59}], "new_bonds_angstrom": {"Si112–O209": 1.61, "O209–H210": 0.96}, "largest_move_of_a_host_atom_angstrom": {"within 5 Å": 0.06, "beyond": 0.04}, "included_correction_for_periodic_images_eV": 0.0, "near_atoms_angstrom": {"O209": [0.19, 0.18, -0.39], "H210": [0.35, 0.95, 0.16], "Si112": [-0.54, -1.13, 0.23], "O199": [-1.6, -0.68, 1.36], "O151": [0.56, -2.18, 0.83], "O195": [-1.28, -1.91, -0.97], "O178": [0.46, 2.89, 1.08], "O143": [2.76, -1.79, -0.51], "Si130": [1.85, -2.93, 0.2], "Si129": [-2.57, 0.15, 2.36], "O162": [-1.92, 2.97, -0.05], "O202": [2.69, 1.75, 1.56], "Si121": [-2.0, -2.49, -2.26], "Si142": [-0.65, 3.85, 0.4], "O161": [2.41, -0.38, 3.12], "Si133": [1.89, 3.13, 1.8], "Si120": [3.47, 0.52, 2.29], "H111": [-0.23, 2.53, 3.51], "O164": [1.35, -4.03, -0.88], "H115": [-0.74, 3.53, -2.41], "O148": [0.04, 4.52, -0.9]}}], "hydrogen's_vibrations_in_r²SCAN": {"charge": "0", "stretches_with_only_that_bond's_atoms_moving_per_cm": [{"bond": "O209–H210", "length_angstrom": 0.962, "with_H": {"harmonic": 3783, "anharmonic_fundamental": 3594}, "with_D": {"harmonic": 2754, "anharmonic_fundamental": 2654}}]}, "higher_forms_with_the_passivant": {"charge 0": {"r²SCAN": [{"eV_higher": 0.03, "net_spin_moment_mu_B": 0, "new_bonds_angstrom": {"Si112–O209": 1.62, "O209–H210": 0.96}}]}}, "run_times": ["r²SCAN relaxation in our DFT code, 15 runs (207 to 209 atoms): 57 to 346 s each on 16 vCPUs (AMD EPYC, Intel Xeon, Intel Xeon 6975P-C).", "search of the defect's forms with the learned potential PET-MAD, 3 runs (207 to 209 atoms): 245 to 403 s each on 16 vCPUs (AMD EPYC, Intel Xeon).", "r²SCAN single point with a search for lower states in our DFT code, 5 runs (207 to 209 atoms): 107 to 211 s each on 16 vCPUs (AMD EPYC, Intel Xeon).", "r²SCAN rough single points on the proposed forms in our DFT code, 6 runs (207 to 209 atoms): 29 to 132 s each on 16 vCPUs (AMD EPYC, AMD EPYC 9755, Intel Xeon, Intel Xeon 6975P-C).", "HSE06 relaxation in our DFT code, 2 runs (208 to 209 atoms): 292 to 372 s each on 16 vCPUs (AMD EPYC, Intel Xeon 6975P-C).", "HSE06 single point with a search for lower states in our DFT code, 4 runs (207 to 208 atoms): 31 to 37 s each on one H200.", "HSE06 relaxation in our DFT code, 3 runs (207 atoms): 14 to 21 s each on one H200.", "HISS single point with a search for lower states in our DFT code, 3 runs (207 atoms): 53 to 61 s each on one H200.", "HISS single point with a search for lower states in our DFT code (208 atoms): 64 s on one H100.", "TASK single point with a search for lower states in our DFT code, 4 runs (207 to 208 atoms): 99 to 246 s each on 16 vCPUs (AMD EPYC, Intel Xeon).", "relaxations with a learned potential, and not DFT, 2 runs (209 atoms): 6 to 28 s each on one shared H100.", "HSE06 single point with a search for lower states in our DFT code (209 atoms): 845 s on 32 vCPUs (Intel Xeon).", "HISS single point with a search for lower states in our DFT code (209 atoms): 564 s on 32 vCPUs (AMD EPYC).", "r²SCAN displacements of hydrogen in our DFT code (209 atoms): 399 s on 16 vCPUs (AMD EPYC 9755)."]}